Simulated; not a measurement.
{"series": "Adatoms on Ni(110)", "what_changes": "the adatom", "about": "These values are gathered from the members' own records, and the series may have further members that aren't given here. A pair of members is compared in the methods that have both. The methods disagree on it if two put it in opposite orders, each by more than any stated margin, and it's otherwise too close to tell if one is within that margin. Signs are counted likewise. A percentage is null where the mean size is within the margin. Agreement between methods doesn't show that they're right.", "quantities": [{"quantity": "barrier for hopping, in the easiest direction, in eV", "methods_and_checks": ["Plane-wave PAW in the DFT code. Sites and paths were searched on a learned potential that was corrected to each member's first method, and were converged in every semilocal one, while any hybrid's values are single points. A barrier for hopping is the highest saddle on the lowest route that was found from the adatom's lowest site to a copy of it, less that site's energy. On flat faces, mostly of metals, r²SCAN+rVV10's barriers have a median error of 26% against 87 measurements, which misses our mark of 20%."], "members": [{"member": "Ni", "RPBE": 0.324, "r²SCAN+rVV10": 0.361}, {"member": "Pt", "RPBE": 0.515, "r²SCAN+rVV10": 0.622}], "agreement": {"margin": 0.02, "r²SCAN+rVV10 against RPBE": {"on_each_member's_sign": {"agree": 2, "disagree": 0}, "on_each_pair's_order": {"agree": 1, "disagree": 0}, "mean_difference": 0.072, "mean_absolute_difference_as_percent_of_the_mean_size": 17.2, "mean_absolute_difference_in_changes_between_members_as_percent_of_their_mean_size": 36.6}}}, {"quantity": "barrier for hopping, in any other direction, in eV", "methods_and_checks": ["Plane-wave PAW in the DFT code. Sites and paths were searched on a learned potential that was corrected to each member's first method, and were converged in every semilocal one, while any hybrid's values are single points. A barrier for hopping is the highest saddle on the lowest route that was found from the adatom's lowest site to a copy of it, less that site's energy. On flat faces, mostly of metals, r²SCAN+rVV10's barriers have a median error of 26% against 87 measurements, which misses our mark of 20%."], "members": [{"member": "Ni", "RPBE": 1.269, "r²SCAN+rVV10": 1.32}, {"member": "Pt", "RPBE": 1.497, "r²SCAN+rVV10": 1.802}], "agreement": {"margin": 0.02, "r²SCAN+rVV10 against RPBE": {"on_each_member's_sign": {"agree": 2, "disagree": 0}, "on_each_pair's_order": {"agree": 1, "disagree": 0}, "mean_difference": 0.178, "mean_absolute_difference_as_percent_of_the_mean_size": 12.9, "mean_absolute_difference_in_changes_between_members_as_percent_of_their_mean_size": 111.4}}}, {"quantity": "barrier for exchange with a surface atom, in eV", "methods_and_checks": ["Plane-wave PAW in the DFT code. Sites and paths were searched on a learned potential that was corrected to each member's first method, and were converged in every semilocal one, while any hybrid's values are single points. In an exchange the adatom takes a surface atom's place, and that atom becomes the adatom. On flat faces, mostly of metals, r²SCAN+rVV10's barriers have a median error of 26% against 87 measurements, which misses our mark of 20%."], "members": [{"member": "Ni", "RPBE": 0.453, "r²SCAN+rVV10": 0.461}, {"member": "Pt", "RPBE": 0.484, "r²SCAN+rVV10": 0.514}], "agreement": {"margin": 0.02, "r²SCAN+rVV10 against RPBE": {"on_each_member's_sign": {"agree": 2, "disagree": 0}, "on_each_pair's_order": {"agree": 1, "disagree": 0}, "mean_difference": 0.019, "mean_absolute_difference_as_percent_of_the_mean_size": 4.1, "mean_absolute_difference_in_changes_between_members_as_percent_of_their_mean_size": 71.0}}}, {"quantity": "adsorption energy, in eV", "methods_and_checks": ["Plane-wave PAW in the DFT code. Sites and paths were searched on a learned potential that was corrected to each member's first method, and were converged in every semilocal one, while any hybrid's values are single points. An adsorption energy is from the clean slab and the free atom, and is negative where the atom binds. Against 26 measured adsorption energies of metal atoms, nearly all on metals, r²SCAN+rVV10's median error is 26% (0.53 eV; always guessing the measured median gives 15%), and it binds too strongly in 21. That misses our mark of 10%."], "members": [{"member": "Ni", "RPBE": -3.743, "r²SCAN+rVV10": -4.171}, {"member": "Pt", "RPBE": -4.982, "r²SCAN+rVV10": -6.057}], "agreement": {"margin": 0.02, "r²SCAN+rVV10 against RPBE": {"on_each_member's_sign": {"agree": 2, "disagree": 0}, "on_each_pair's_order": {"agree": 1, "disagree": 0}, "mean_difference": -0.752, "mean_absolute_difference_as_percent_of_the_mean_size": 17.2, "mean_absolute_difference_in_changes_between_members_as_percent_of_their_mean_size": 52.2}}}]}